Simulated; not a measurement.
{"formula": "Ca5Zn2Al", "space_group": "I4/mcm", "property": "relaxed structure and formation energy", "method": {"name": "r²SCAN", "program": "dft", "known_error": "On alloys and other crystals with few anions or none in our tests, it missed measured formation enthalpies by 0.05 eV per atom and volumes by 1.5% on average. Its competing phases and elements may have used any of our builds. Put on one zero, their energies agreed within 0.13 meV per atom in nine of ten, but about one magnetic run in fifty ended in another state."}, "notes": ["A learned potential took the relaxation's first steps, and DFT finished it. No distortion of lower symmetry was looked for, except any that an order of spins or orbitals brings, so the crystal may be unstable against one.", "The hull is built from a list of measured and predicted phases of these elements, in the same method. Most of those were relaxed by a learned potential and then loosely by DFT, which in a few left the potential's cell as it was.", "The states at the Fermi level are averaged over about 0.1 eV.", "A label such as Ca1 counts that element's sites, in the structure's order.", "The formation energy is relative to fcc Ca, hcp Zn and fcc Al.", "Our list of phases has no other structure of this formula, so none was compared."], "caution": "Some of these results are doubtful; see the notes after them.", "values": {"formation_energy_eV_per_atom": -0.211, "energy_above_hull_meV_per_atom": 0, "cohesive_energy_eV_per_atom": 2.33, "band_gap_eV": 0.0, "states_at_fermi_level_per_eV_per_atom": 0.7, "unenhanced_sommerfeld_coefficient_mJ_per_K2_per_mol_of_atoms": 1.65, "density_g_per_cm3": 2.49, "volume_Å3_per_atom": 29.82, "magnetic_order": "ferrimagnetic", "kind_of_order_is_decided_in_this_method": true, "net_moment_μB_per_formula_unit": 0.02, "dimensions_of_bonding": 3, "is_polar": false, "nearest_neighbours_Å": {"Zn–Zn": 2.47, "Ca–Zn": 3.2, "Ca–Al": 3.32}, "neighbours": {"Ca1": "4 Zn at 3.20 Å, 8 Ca at 3.67 Å and 2 Al at 3.81 Å", "Ca2": "3 Zn (2 at 3.22 and 1 at 3.26 Å), 2 Al at 3.32 Å and 4 Ca (1 at 3.57, 2 at 3.67 and 1 at 3.95 Å)", "Zn": "1 Zn at 2.47 Å and 8 Ca (2 at 3.20, 4 at 3.22 and 2 at 3.26 Å)", "Al": "10 Ca (8 at 3.32 and 2 at 3.81 Å)"}, "lowest_mixture_of_other_formulas": [{"formula": "Ca8Al3", "space_group": "P-1", "share_of_atoms": 0.458, "formation_energy_eV_per_atom": -0.185, "structure_is_from": "the Materials Project"}, {"formula": "CaZn", "space_group": "Pnma", "share_of_atoms": 0.375, "formation_energy_eV_per_atom": -0.252, "structure_is_by_analogy": true}, {"formula": "Ca5Zn3", "space_group": "I4/mcm", "share_of_atoms": 0.167, "formation_energy_eV_per_atom": -0.191, "structure_is_from": "the Materials Project"}], "energy_above_that_mixture_meV_per_atom": 0}, "structure": {"cell": {"a": 7.914, "c": 15.237}, "sites": [["Ca", "4c", 0, 0, 0], ["Ca", "16l", 0.1763, 0.6763, 0.1459], ["Zn", "8h", 0.3896, 0.8896, 0], ["Al", "4a", 0, 0, 0.25]], "relaxed_in": "r²SCAN", "before_relaxation": {"source": "a calculated one from the Alexandria database", "space_group": "I4/mcm", "cell": {"a": 7.9, "c": 15.325}, "sites": [["Ca", "4c", 0, 0, 0], ["Ca", "16l", 0.1746, 0.6746, 0.1474], ["Zn", "8h", 0.3863, 0.8863, 0], ["Al", "4a", 0, 0, 0.25]]}}, "notes_on_the_results": {"notes": ["The relaxed crystal is itself among the listed phases, one from Alexandria.", "DFT often gives a metal weak moments that the real one lacks, so this one's may not be real."]}, "run_times": {"relaxation_and_ground_state": ["The learned potential PET-MAD, first guess at the structure, which DFT may not use (16 atoms): 12 s on 4 vCPUs (AMD EPYC).", "r²SCAN single point, 6 runs (16 atoms): from 10 s (75 k-points, light settings) to 28 s (75 k-points, spin-polarised, light settings) on 4 vCPUs (AMD EPYC), summing to 2.2 min.", "r²SCAN single point, 6 runs (spin-polarised): from 18 s (16 atoms, 75 k-points, light settings) to 30 s (16 atoms, 200 k-points) on 16 vCPUs (AMD EPYC), summing to 2.6 min.", "r²SCAN relaxation (16 atoms, 5×5×5 k-mesh, spin-polarised, 5 steps): 37 s on 16 vCPUs (AMD EPYC).", "r²SCAN single point with band energies (16 atoms, 200 k-points, bands at 61 k-points, spin-polarised): 39 s on 16 vCPUs (AMD EPYC).", "Together these used 71 vCPU-minutes."]}}